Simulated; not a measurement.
{"formula": "ErNi2Si2", "space_group": "I4/mmm", "property": "electric field gradients and quadrupole couplings", "method": {"name": "r²SCAN", "program": "our DFT code", "known_error": "In our tests on 74 crystals, 83 quadrupole couplings of various elements lay typically 10% from the measured ones, and within 25% four times in five, though small ones can be far off."}, "notes": ["In our tests on five metals of lanthanides with 4f in the core, each relaxed in both codes, our DFT code's and VASP's gradients at atoms other than the lanthanide and Pt differed by up to a quarter, and small ones and their asymmetries by more.", "The remaining notes are on the crystal's structure and ground state.", "Er is calculated as trivalent, with its 4f electrons held in the core, so their moment and levels are left out. Its PAW file is pslibrary's, regenerated with an added f projector that was set by agreement with VASP."], "caution": "Some of these results are doubtful; see the notes after them.", "values": {"sites": null}, "structure": {"cell": {"a": 3.918, "c": 9.45}, "sites": [["Er", "2a", 0, 0, 0], ["Ni", "4d", 0, 0.5, 0.25], ["Si", "4e", 0, 0, 0.3732]], "relaxed_in": "r²SCAN", "starting_structure": "a measured one from the Crystallography Open Database"}, "ground_state": {"method": "r²SCAN", "program": "our DFT code", "energy_above_hull_meV_per_atom": 0, "magnetic_order_without_4f_moments": "none"}, "notes_on_the_results": {"notes": ["The gradients are for atoms at rest. Vzz is the tensor's principal value of largest size, in 10²¹ V/m², and η its asymmetry. C_Q is the size of eQVzz/h, for ⁶¹Ni, which has spin 3/2 and Q = +162 mb (Stone, IAEA, INDC(NDS)-0833, 2021). None is given as a value, since a gradient at Ni didn't settle.", "The gradient at Ni didn't settle, since its Vzz of about +0.18 changes by 0.05 on a coarser mesh of k-points.", "Vzz at other sites: Er −1.53, Si +1.93. Vzz at Er is unsure, since the 4f electrons are frozen as a round shell, which leaves out their own gradient.", "At another element's site that isn't called unsure, a coarser mesh of k-points may change the gradient by up to a quarter, or by 0.04 × 10²¹ V/m² where it is small."]}, "run_times": {"this_property": ["Our DFT code, r²SCAN single point with electric field gradients, 2 runs (5 atoms): 24 s (3,087 k-points) and 36 s (5,400 k-points) on 4 vCPUs (Intel Xeon)."]}}